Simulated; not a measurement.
{"formula": "NaAgMnTe2", "space_group": "P3m1", "property": "band gap", "method": {"name": "HSE06, without phonons or spin–orbit coupling, but for the values that name the coupling", "program": "dft", "known_error": "In our tests on eight chalcogenides of divalent manganese, HSE06 missed the measured gap by 0.3 eV on average, and was about 1 eV too narrow in the one oxide."}, "notes": ["Whether the gap is direct is judged in the zone of the magnetic cell, which is twice as large as the crystal's primitive cell and folds its bands.", "That is with the moments along c, and is only an estimate, since a magnet's band edges may be other states in the two methods.", "The remaining notes are on the crystal's structure and ground state.", "A non-collinear magnetic order, of which none was calculated, may be lower.", "r²SCAN+rVV10 can choose the wrong magnetic order, or give one to a crystal that really has none."], "structure": {"cell": {"a": 4.515, "c": 7.622}, "sites": [["Na", "1a", 0, 0, 0], ["Ag", "1b", "1/3", "2/3", 0.3627], ["Mn", "1c", "2/3", "1/3", 0.5886], ["Te", "1b", "1/3", "2/3", 0.7341], ["Te", "1c", "2/3", "1/3", 0.2306]], "relaxed_in": "r²SCAN+rVV10", "starting_structure": "a calculated one, made by putting other elements into a structure from the Materials Project or the Crystallography Open Database and relaxing it with the learned potential PET-OMat"}, "values": {"band_gap_eV": 1.78, "gap_type": "direct", "least_direct_gap_eV": 1.78, "band_gap_with_spin_orbit_eV": 1.62}, "ground_state": {"method": "r²SCAN+rVV10", "program": "dft", "energy_above_hull_meV_per_atom": 6, "band_gap_eV": 1.18, "band_gap_with_spin_orbit_eV": 1.01, "magnetic_order": "antiferromagnetic"}, "notes_on_the_results": {"notes": ["The gap with spin–orbit coupling is HSE06's, less the 0.16 eV that the coupling takes from the gap in r²SCAN+rVV10 on this structure."]}, "run_times": {"this_property": ["HSE06 single point with band energies (10 atoms, 45 k-points, bands at 7 k-points, spin-polarised): 59 s on 16 vCPUs (AMD EPYC)."]}}